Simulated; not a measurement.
{"formula": "CdZn4Te4Se", "space_group": "Imm2", "property": "point defect", "of": {"defect": "interstitial H"}, "method": {"name": "r²SCAN+rVV10 supercell at one k-point, searched from several starting structures in PBEsol, corrected for its size, and set against HSE06's band edges", "program": "VASP 6.6.1, with our DFT code for the band edges and the permittivity, and pydefect 0.10.1 for the correction", "known_error": "Hydrogen's levels were 0.07 eV from measured ones on average in eight semiconductors; formation energies were 0.5 eV off for Schottky and Frenkel pairs, nearly all in halides, and a like calculation of neutral oxygen vacancies was 0.8 eV off."}, "notes": ["Charges from +1 to −1 were calculated, in a supercell of 50 atoms whose images lie 10.5 Å apart. There, at one mean-value k-point, away from Γ, VASP relaxed eleven defect structures with PBEsol, and then, with r²SCAN+rVV10, the best at each charge that the defect held. A relaxation stops, often at its first step in the second functional, once it is predicted to gain under 4 meV more in the first or 8 meV in the second, and that gain is counted. One that runs out of steps may have up to 50 meV left. The size correction (after Kumagai and Oba) uses a static permittivity of 10.3.", "H₂ is taken as no richer than at 1000 K and 1 bar, and all else is at 0 K.", "Only its likeliest places were calculated, so a lower one may have been missed. Only the nearest neighbours are listed, so longer bonds may be left out.", "The remaining notes are on the crystal's structure and ground state.", "The gap in r²SCAN+rVV10 is typically 20 to 30% too narrow, by our tests.", "With spin–orbit coupling a gap in r²SCAN+rVV10 is usually too narrow, so it needn't be nearer the real one than the gap without."], "structure": {"cell": {"a": 4.304, "b": 21.417, "c": 6.097}, "sites": [["Cd", "2a", 0, 0, 0], ["Zn", "4d", 0, 0.2029, 0.0334], ["Zn", "4d", 0, 0.4032, 0.0313], ["Te", "4d", 0, 0.1029, 0.2845], ["Te", "4d", 0, 0.3027, 0.2844], ["Se", "2b", 0, 0.5, 0.2459]], "relaxed_in": "r²SCAN+rVV10", "starting_structure": "a calculated one, made by putting other elements into a structure from the Materials Project or the Crystallography Open Database and relaxing it with the learned potential PET-OMat"}, "values": {"host_band_gap_eV": 2.03, "stable_charges": [1, -1], "transition_levels": [{"charges": "+1/-1", "above_valence_band_eV": 1.03, "below_conduction_band_eV": 1.0}], "formation_energy_with_fermi_level_at_valence_band_top_eV": {"+1": 1.19, "0": 2.69, "-1": 3.25}, "formation_energy_with_fermi_level_in_mid_gap_eV": 2.2, "growth_for_these_energies": {"favours_the_defect": "most", "chemical_potentials_from_elements_at_0_K_eV": {"H": -0.71}, "in_equilibrium_with": ["H₂ gas at 1000 K and 1 bar"]}, "capture_of_a_carrier": {"charge_before": 0, "captures": "electron", "zero_phonon_line_eV": 1.47, "relaxation_energy_eV": 0.63, "mean_phonon_energy_meV": 30, "huang_rhys_factor": 21.1, "classical_barrier_to_nonradiative_capture_eV": 0.28, "emission_peak_if_radiative_eV": 0.84, "emission_width_at_300_K_eV": 0.45}}, "ground_state": {"method": "r²SCAN+rVV10", "program": "our DFT code", "energy_above_hull_meV_per_atom": 13, "magnetic_order": "none"}, "notes_on_the_results": {"notes": ["Aligned by the mean electrostatic potential, HSE06's valence-band top lies 0.26 eV below r²SCAN+rVV10's, and its conduction-band bottom 0.22 eV above r²SCAN+rVV10's, whose gap is 1.55 eV with the supercell's settings. These values leave out spin–orbit coupling, which narrows the ground state's gap by 0.23 eV. Unless it is said below, a deep level stays put while those edges move, so its depth changes by that edge's shift.", "The level (+1/−1) takes more than one electron at once (negative U), and there the charge 0 lies 0.47 eV higher.", "At a charge of +1, it has 1 Se at 1.49 Å, and one Zn atom has moved 0.7 Å away from it. At a charge of −1, it has 1 Zn at 1.66 Å and 1 Cd at 2.00 Å, and one Zn atom has moved 0.8 Å towards it.", "At a charge of 0 the defect can capture an electron from the conduction-band bottom, which frees 1.47 eV. The atoms then move, by 5.8 amu^½ Å in mass-weighted distance, and give 0.63 eV to phonons, so the emission peaks at 0.84 eV. Of that relaxation, 0.08 eV is the correction for the cell's size, mostly for the ions' polarisation beyond it. The motion and its forces are only those within the cell. By the forces that set off that motion, the phonons' mean energy is 30 meV, and so the Huang–Rhys factor is 21. That makes the band 0.33 eV wide at half its height in the cold, and 0.45 eV at 300 K. The two states' parabolas cross 0.28 eV up, which is the classical barrier to capture without light. Any error in HSE06's gap passes into these energies. This capture is at the level (0/−1), 0.56 eV above the valence-band top and 1.47 eV below the conduction-band bottom. That isn't among the levels above, since the state at a charge of 0 misses being stable by 0.47 eV where it comes nearest. In that state, with one unpaired electron and 50% of the atoms' spin on one H and one Te, it has 1 Zn at 1.76 Å and 1 Cd at 2.35 Å. Stiff modes rule the phonons' mean energy, so the Huang–Rhys factor is a lower bound. In our tests in GaN, this method's emission peaks were 0.15 to 0.9 eV too low."]}, "run_times": {"this_property": ["Our DFT code, r²SCAN single point, 2 runs (10 atoms): 8 s (36 k-points) and 19 s (200 k-points) on 4 vCPUs (AMD EPYC 9R45).", "Our DFT code, r²SCAN single point with band energies, 2 runs (10 atoms, 36 k-points): 14 s (bands at 4 k-points) and 42 s (bands at 60 k-points) on 4 vCPUs (Intel Xeon).", "Our DFT code, HSE06 single point (10 atoms, 48 k-points): 87 s on 16 vCPUs (AMD EPYC).", "Our DFT code, r²SCAN single point with band energies (10 atoms, 100 k-points, bands at 4 k-points): 13 s on 4 vCPUs (AMD EPYC).", "Our DFT code, r²SCAN DFPT Γ-point phonons, permittivity and Born charges with their ground state (10 atoms, 64 k-points, 432-point k-mesh for the density and further k-points of its own for the field's response): 2.0 min on 16 vCPUs (AMD EPYC).", "pydefect, finite-size charge corrections, 17 runs: 2 to 3 s each on 4 vCPUs, summing to 39 s.", "Its runs, timed or not, include those on the perfect crystal, and any on an element, but not those behind its hull of competing phases."]}}